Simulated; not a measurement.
{"material": "amorphous SiO₂/largely crystalline HfO₂ with an oxide layer of Tc", "family": "dipole layers between amorphous silica and largely crystalline hafnia", "design": {"dopant": "Tc", "codopant": null, "share": 50}, "added_cations_1e14_per_cm2": {"Tc": 7.26}, "method": "Learned potentials made this structure. NEP89 quenched the two films, and PET-MAD relaxed them, and then, with every mass set to 25 u, melted the middle of the stack at 5000 K, held it at 3200 K for 4.5 ps, cooled it to 1400 K in 9 ps and then to 100 K, and relaxed it. r²SCAN at 500 eV (PAW, Γ point, dipole correction) then relaxed it for up to 12 steps, towards 0.12 eV/Å. Atoms tagged 0 stayed where the potentials put them, and those tagged 2 moved as one body. The undoped stacks' and crystalline oxides' values were calculated beforehand in the DFT code, with the same PAW files. A threshold shift is the vacuum step of a blank, which is the same stack with a layer of HfO₂, less this stack's. In trials with Tc alone, no chain of bonds joined the silica to the hafnia in 8 of 11 cells. The shift of such a cell is that of two separate faces with the oxide between them, and not of a bonded gate stack.", "check_against_measurements": "This method missed its check: for six elements, differences between mean shifts were 0.32 V off, where 0.25 was allowed and predicting no change gives 0.44. That supports a large change's direction, and not its size. The other quantities are unchecked. No measured shift was compared for Tc.", "limits": "There is no silicon channel, gate metal or fixed charge, and the layer was put at the interface by hand. The potentials have no explicit long-range electrostatics. PET-MAD's energies favour large dipoles more than r²SCAN's do, so it probably exaggerates differences between layers. The slab's free faces can set its gap. The melt's height is fixed by an assumed volume for each oxide, which the added thickness mostly repeats.", "note": "This is one small glass. Its step scatters from glass to glass by 0.6 to 1.2 V, depending on the layer, so only the mean of many is a prediction. A state's shares are as the DFT code divides it among the atoms, and another division would give other shares.", "zero_of_the_shifts": "The blank only adds HfO₂ to HfO₂, which should shift nothing, yet its vacuum step lies 0.26 ± 0.05 V from that of the stack with no layer, for an unknown cause. So the zero of these shifts is unsure by about that much, and those from the blank were mostly more negative than the measured ones.", "r2SCAN": {"vacuum_step_hafnia_less_silica_eV": -0.954, "slab_gap_eV": 1.298, "highest_filled_state_shares": {"O": 0.95, "Si": 0.0, "Hf": 0.05, "Tc": 0.0}, "lowest_empty_state_shares": {"O": 0.46, "Si": 0.0, "Hf": 0.04, "Tc": 0.5}, "threshold_shift_V": -0.507, "largest_force_left_eV_per_angstrom": 0.082, "dopants": {"Tc": {"effective_coordination_number": 3.95, "oxygen_bond_angstrom": 1.725, "share_of_its_oxygens_on_Si": 0.03, "share_of_its_oxygens_on_Hf": 0.5}}, "Si_O_Si_bridges": 47, "oxygens_on_one_Si": 2, "O_O_bonds": 0}, "structure_from_the_learned_potentials": {"cell_angstrom": [10.5, 10.5, 32.0], "elements": "O Si O O O O O O O O O O O Si Si Si O O Si Si O O O O Si Si O Si Si O Si O Si O O O O Si O Si Si O O O Si O O O O O Si O O O O O O O Si O Si O Si O O Si Si Si Si O O O Hf O O Hf Hf O O O O O O O O O O O O Hf O O O Hf O Hf O O O O O O Hf O Hf O O Hf Hf Hf O O Hf O O O Hf Hf O O O O Hf O Hf Hf O Hf O Hf O Hf O O Hf Hf O O O Hf O O O Hf O Tc O O O O O O Tc O O Tc O O O O O O O O O O O O O O O Tc Tc O O O Tc Tc Tc O", "tags": "011001110001000011001101111100011001001110000010100101100001111000110011111211222221112122211112112122211122112122221122112121221122211222111212111111111111111111111111111111111111", "positions_angstrom": [[9.02, 7.674, 5.883], [9.0, 8.751, 11.846], [2.971, 4.687, 9.494], [6.569, 7.898, 8.493], [5.704, 0.952, 7.535], [2.709, 8.68, 12.243], [7.344, 5.947, 12.431], [2.465, 1.94, 9.256], [7.184, 9.766, 5.945], [5.627, 4.313, 5.317], [6.888, 3.154, 7.202], [1.331, 3.603, 11.155], [9.786, 10.264, 5.843], [10.114, 6.482, 6.221], [3.222, 9.884, 6.163], [6.782, 3.162, 5.574], [9.162, 7.623, 12.987], [6.728, 7.095, 19.577], [4.653, 4.762, 6.583], [9.652, 3.538, 5.858], [5.8, 6.004, 10.226], [3.53, 7.305, 10.261], [3.261, 10.345, 7.715], [5.791, 2.702, 9.588], [5.906, 5.63, 11.794], [2.48, 6.273, 9.593], [1.977, 9.935, 10.049], [8.804, 6.045, 13.11], [9.175, 4.836, 8.48], [6.327, 1.685, 5.083], [5.993, 0.391, 6.011], [6.942, 10.135, 9.825], [1.595, 9.706, 11.614], [0.166, 2.249, 5.716], [3.303, 5.57, 6.158], [9.957, 5.199, 12.336], [5.41, 5.811, 7.549], [2.508, 6.942, 6.575], [5.214, 9.125, 11.547], [5.37, 2.645, 11.16], [7.71, 8.863, 9.165], [2.224, 7.022, 8.168], [3.272, 8.268, 6.083], [9.987, 6.098, 7.813], [8.67, 9.215, 6.374], [1.891, 0.118, 5.542], [8.548, 8.151, 10.383], [4.352, 3.371, 7.419], [5.948, 1.227, 11.733], [10.084, 5.055, 5.411], [0.534, 0.724, 6.245], [9.765, 4.383, 9.881], [1.067, 7.062, 5.864], [1.683, 0.641, 12.415], [5.827, 4.0, 11.932], [8.748, 9.251, 7.995], [8.274, 3.358, 5.002], [9.363, 3.619, 7.441], [5.638, 2.512, 8.008], [3.764, 2.731, 11.263], [6.44, 10.21, 11.378], [4.762, 6.658, 12.426], [0.295, 4.86, 11.013], [4.597, 10.316, 5.443], [0.81, 0.624, 7.875], [6.348, 6.304, 8.749], [2.626, 3.231, 10.232], [4.075, 7.945, 11.65], [2.168, 0.381, 8.765], [7.698, 5.417, 8.744], [7.779, 9.786, 12.242], [1.131, 6.177, 10.512], [7.18, 7.348, 21.74], [7.589, 5.351, 21.92], [7.712, 8.601, 23.147], [2.06, 0.765, 26.565], [2.14, 9.916, 22.837], [7.746, 6.892, 16.937], [3.81, 7.164, 26.997], [3.809, 9.971, 26.938], [7.308, 9.973, 26.946], [7.311, 1.914, 26.996], [3.81, 4.722, 26.943], [0.35, 3.616, 23.507], [7.223, 3.412, 23.446], [7.004, 4.126, 16.431], [9.05, 4.768, 24.989], [0.308, 9.27, 23.299], [9.059, 7.49, 25.182], [9.059, 0.768, 26.568], [5.558, 10.016, 24.984], [9.425, 1.907, 22.528], [5.345, 2.336, 15.01], [3.991, 7.284, 21.608], [1.793, 3.461, 21.32], [2.06, 6.016, 26.57], [9.522, 3.719, 20.686], [6.096, 3.813, 19.151], [9.049, 10.017, 24.984], [1.442, 1.399, 16.312], [7.308, 4.724, 26.951], [5.559, 4.768, 24.989], [5.561, 0.767, 26.569], [3.776, 0.829, 23.014], [5.706, 4.538, 22.702], [3.81, 8.748, 23.287], [3.81, 1.912, 26.996], [0.311, 3.353, 25.47], [0.077, 1.799, 20.89], [1.827, 4.775, 22.829], [2.058, 4.764, 24.987], [0.894, 5.827, 19.593], [3.812, 8.602, 25.467], [2.061, 2.238, 25.178], [5.56, 7.489, 25.184], [2.057, 10.013, 24.982], [8.855, 5.075, 16.539], [9.015, 3.963, 22.739], [0.308, 9.972, 26.935], [0.311, 7.164, 26.996], [9.764, 3.235, 16.546], [5.626, 8.682, 21.323], [0.31, 8.601, 25.466], [3.7, 2.83, 19.579], [7.31, 3.358, 25.473], [8.975, 10.388, 22.798], [7.311, 7.166, 26.998], [3.811, 3.353, 25.47], [2.385, 6.595, 22.441], [5.435, 10.219, 22.683], [0.312, 1.913, 26.995], [9.059, 6.018, 26.573], [5.562, 2.24, 25.184], [4.451, 5.317, 20.957], [4.32, 4.605, 19.104], [5.561, 6.017, 26.574], [9.06, 2.241, 25.182], [0.309, 4.722, 26.941], [5.575, 6.591, 22.74], [3.461, 2.313, 21.586], [3.699, 3.742, 23.204], [2.06, 7.487, 25.18], [5.479, 2.944, 21.486], [7.31, 8.607, 25.47], [0.012, 9.35, 11.707], [6.347, 7.287, 17.907], [0.812, 8.633, 18.906], [2.018, 6.671, 14.63], [4.109, 3.824, 17.023], [9.978, 0.71, 14.287], [0.14, 6.129, 16.657], [7.124, 0.598, 22.756], [1.301, 7.312, 16.001], [5.11, 6.129, 17.554], [7.552, 1.663, 19.981], [9.854, 5.584, 20.201], [3.515, 7.138, 19.474], [5.835, 8.844, 17.593], [9.491, 0.421, 17.043], [0.805, 3.023, 13.888], [5.014, 4.986, 14.659], [9.059, 7.124, 20.505], [0.417, 1.957, 18.826], [0.509, 8.727, 15.579], [9.6, 2.03, 11.967], [5.625, 1.388, 18.164], [2.622, 8.952, 20.969], [1.772, 0.946, 21.547], [8.985, 5.168, 18.672], [10.35, 5.544, 22.038], [2.539, 7.649, 17.189], [0.024, 1.727, 17.136], [2.469, 8.624, 19.168], [8.786, 5.538, 14.634], [9.752, 10.497, 20.968], [4.982, 0.746, 20.694], [5.362, 3.809, 15.799], [5.927, 1.986, 19.708], [0.261, 1.634, 13.12], [3.196, 9.944, 18.456]]}, "structure_after_r2SCAN": {"cell_angstrom": [10.5, 10.5, 32.0], "elements": "O Si O O O O O O O O O O O Si Si Si O O Si Si O O O O Si Si O Si Si O Si O Si O O O O Si O Si Si O O O Si O O O O O Si O O O O O O O Si O Si O Si O O Si Si Si Si O O O Hf O O Hf Hf O O O O O O O O O O O O Hf O O O Hf O Hf O O O O O O Hf O Hf O O Hf Hf Hf O O Hf O O O Hf Hf O O O O Hf O Hf Hf O Hf O Hf O Hf O O Hf Hf O O O Hf O O O Hf O Tc O O O O O O Tc O O Tc O O O O O O O O O O O O O O O Tc Tc O O O Tc Tc Tc O", "tags": "011001110001000011001101111100011001001110000010100101100001111000110011111211222221112122211112112122211122112122221122112121221122211222111212111111111111111111111111111111111111", "positions_angstrom": [[9.02, 7.674, 5.883], [8.997, 8.745, 11.837], [2.97, 4.684, 9.487], [6.569, 7.898, 8.493], [5.704, 0.952, 7.535], [2.704, 8.664, 12.236], [7.35, 5.928, 12.452], [2.474, 1.934, 9.26], [7.184, 9.766, 5.945], [5.627, 4.313, 5.317], [6.888, 3.154, 7.202], [1.335, 3.596, 11.157], [9.786, 10.264, 5.843], [10.114, 6.482, 6.221], [3.222, 9.884, 6.163], [6.782, 3.162, 5.574], [9.165, 7.617, 12.974], [6.832, 7.243, 19.502], [4.653, 4.762, 6.583], [9.652, 3.538, 5.858], [5.811, 6.005, 10.231], [3.535, 7.29, 10.262], [3.261, 10.345, 7.715], [5.788, 2.699, 9.586], [5.916, 5.626, 11.799], [2.479, 6.268, 9.591], [1.979, 9.937, 10.05], [8.818, 6.04, 13.111], [9.175, 4.836, 8.48], [6.327, 1.685, 5.083], [5.993, 0.391, 6.011], [6.94, 10.136, 9.818], [1.594, 9.69, 11.609], [0.166, 2.249, 5.716], [3.303, 5.57, 6.158], [9.966, 5.19, 12.335], [5.41, 5.811, 7.549], [2.508, 6.942, 6.575], [5.213, 9.118, 11.531], [5.37, 2.642, 11.157], [7.707, 8.863, 9.162], [2.224, 7.022, 8.168], [3.272, 8.268, 6.083], [9.987, 6.098, 7.813], [8.67, 9.215, 6.374], [1.891, 0.118, 5.542], [8.542, 8.146, 10.378], [4.352, 3.371, 7.419], [5.94, 1.22, 11.726], [10.084, 5.055, 5.411], [0.534, 0.724, 6.245], [9.771, 4.382, 9.877], [1.067, 7.062, 5.864], [1.688, 0.621, 12.43], [5.833, 3.995, 11.927], [8.748, 9.251, 7.995], [8.274, 3.358, 5.002], [9.363, 3.619, 7.441], [5.638, 2.512, 8.008], [3.766, 2.738, 11.264], [6.438, 10.205, 11.368], [4.775, 6.659, 12.427], [0.301, 4.854, 11.01], [4.597, 10.316, 5.443], [0.81, 0.624, 7.875], [6.348, 6.304, 8.749], [2.628, 3.231, 10.229], [4.079, 7.937, 11.646], [2.168, 0.381, 8.765], [7.698, 5.417, 8.744], [7.778, 9.781, 12.233], [1.133, 6.171, 10.51], [7.272, 7.421, 21.704], [7.692, 5.428, 21.915], [7.817, 8.638, 23.126], [2.176, 0.836, 26.561], [2.242, 9.999, 22.859], [7.859, 6.905, 16.876], [3.925, 7.235, 26.992], [3.925, 10.042, 26.933], [7.424, 10.044, 26.941], [7.427, 1.986, 26.991], [3.926, 4.793, 26.938], [0.465, 3.7, 23.488], [7.343, 3.481, 23.433], [7.124, 4.104, 16.435], [9.166, 4.84, 24.985], [0.422, 9.331, 23.297], [9.175, 7.561, 25.177], [9.175, 0.839, 26.563], [5.674, 10.088, 24.979], [9.567, 1.952, 22.555], [5.482, 2.36, 14.932], [4.09, 7.346, 21.576], [1.942, 3.525, 21.306], [2.176, 6.087, 26.565], [9.637, 3.77, 20.685], [6.252, 3.816, 19.143], [9.165, 10.088, 24.979], [1.335, 1.179, 16.308], [7.424, 4.795, 26.946], [5.675, 4.839, 24.984], [5.677, 0.838, 26.565], [3.9, 0.891, 23.039], [5.83, 4.604, 22.696], [3.901, 8.802, 23.258], [3.926, 1.983, 26.991], [0.427, 3.424, 25.465], [0.177, 1.844, 20.901], [1.972, 4.82, 22.826], [2.173, 4.835, 24.983], [0.988, 5.92, 19.569], [3.928, 8.673, 25.462], [2.177, 2.309, 25.173], [5.676, 7.56, 25.18], [2.173, 10.084, 24.978], [8.984, 5.085, 16.544], [9.127, 4.021, 22.731], [0.424, 10.043, 26.931], [0.427, 7.235, 26.991], [9.839, 3.208, 16.501], [5.719, 8.742, 21.301], [0.426, 8.672, 25.461], [3.838, 2.84, 19.564], [7.426, 3.429, 25.468], [9.087, 10.448, 22.8], [7.427, 7.237, 26.993], [3.927, 3.424, 25.465], [2.478, 6.642, 22.371], [5.552, 10.264, 22.702], [0.428, 1.984, 26.99], [9.174, 6.089, 26.568], [5.678, 2.311, 25.179], [4.582, 5.42, 20.868], [4.478, 4.579, 19.079], [5.677, 6.088, 26.569], [9.176, 2.312, 25.177], [0.425, 4.793, 26.936], [5.654, 6.654, 22.706], [3.594, 2.353, 21.594], [3.82, 3.811, 23.2], [2.176, 7.558, 25.175], [5.583, 3.024, 21.48], [7.425, 8.678, 25.465], [0.005, 9.359, 11.703], [6.463, 7.332, 17.831], [0.927, 8.682, 18.805], [2.186, 6.592, 14.572], [4.266, 3.832, 16.981], [9.959, 0.678, 14.282], [0.298, 6.084, 16.609], [7.234, 0.646, 22.765], [1.429, 7.273, 15.903], [5.234, 6.15, 17.561], [7.668, 1.669, 20.055], [9.963, 5.658, 20.2], [3.587, 7.243, 19.39], [5.942, 8.854, 17.397], [9.306, 0.461, 17.077], [0.851, 2.973, 13.921], [5.192, 5.035, 14.647], [9.161, 7.2, 20.472], [0.419, 1.928, 18.794], [0.594, 8.643, 15.42], [9.64, 2.034, 11.971], [5.798, 1.395, 18.163], [2.684, 9.051, 20.936], [1.884, 1.006, 21.554], [9.104, 5.195, 18.659], [10.462, 5.624, 21.998], [2.635, 7.702, 17.073], [-0.037, 1.662, 17.132], [2.565, 8.707, 19.17], [8.843, 5.54, 14.64], [9.862, 10.552, 20.962], [5.092, 0.794, 20.718], [5.51, 3.817, 15.751], [6.062, 1.998, 19.709], [0.272, 1.607, 13.138], [3.292, 9.997, 18.405]]}, "run_times": ["melt and quench of 2 cells with the learned potential PET-MAD, 64 runs (180 atoms): 2,883 to 8,793 s each on 4 vCPUs (AMD EPYC, Intel Xeon).", "r²SCAN relaxation, 114 runs (180 atoms): 167 to 1,161 s each on 16 vCPUs (AMD EPYC, Intel Xeon).", "HSE06 single point, 4 runs (180 atoms): 916 to 1,909 s each on 16 vCPUs (AMD EPYC, Intel Xeon).", "r²SCAN relaxation (180 atoms): 895 s on 16 vCPUs (AMD EPYC)."]}